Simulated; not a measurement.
{"formula": "TlPb2AlF8", "space_group": "P-1", "property": "effective masses", "method": {"name": "r²SCAN without spin–orbit coupling or phonons, as the bare bands' conductivity masses, averaged over each edge's carriers at 300 K", "program": "The DFT code and BoltzTraP2 26.3.1"}, "notes": ["A carrier's mass is the harmonic mean over directions.", "The distance to the next band is the least at one k-point, among the states within 0.1 eV of the edge.", "Spin–orbit coupling on its heavy atoms can change the masses markedly.", "Coordinates of k are in the reciprocal axes of the conventional cell.", "The remaining notes are on the crystal's structure and ground state.", "Without spin–orbit coupling, the gap in r²SCAN of a halide of Tl or Pb is typically about 10% too narrow.", "With spin–orbit coupling a gap in r²SCAN is usually too narrow, so it needn't be nearer the real one than the gap without."], "caution": "Some of these results are doubtful; see the notes after them.", "structure": {"cell": {"a": 5.086, "b": 5.494, "c": 7.401, "alpha": 98.91, "beta": 112.09, "gamma": 85.42}, "sites": [["Tl", "1a", 0, 0, 0], ["Pb", "2i", 0.4281, 0.4869, 0.7238], ["Al", "1b", 0, 0, 0.5], ["F", "2i", 0.0729, 0.259, 0.4036], ["F", "2i", 0.3087, 0.0789, 0.7288], ["F", "2i", 0.2191, 0.7995, 0.3954], ["F", "2i", 0.2325, 0.5548, -0.0387]], "relaxed_in": "r²SCAN", "starting_structure": "a calculated one from the Alexandria database"}, "values": {"electron_mass_mₑ": 0.74, "electron_masses_by_direction_mₑ": {"at 23° from [111]": 0.43, "at 6° from [1−11]": 0.85, "at 22° from [1−1−1]": 1.9}, "electron_density_of_states_mass_mₑ": 0.87, "effective_density_of_conduction_states_at_300_K_per_cm3": 2e+19, "conduction_bottom_at": "zone-boundary point k = (0, 0.5, −0.5)", "distance_to_the_next_conduction_band_eV": 0.99, "hole_mass_mₑ": 4.9, "hole_masses_by_direction_mₑ": {"at 12° from [01−1]": 3.2, "at 18° from [111]": 4.5, "at 8° from a": 14}, "hole_density_of_states_mass_mₑ": 10, "effective_density_of_valence_states_at_300_K_per_cm3": 8.4e+20, "valence_top_at": "near k = (0.1, −0.35, 0.1)", "distance_to_the_next_valence_band_eV": 0.02}, "ground_state": {"method": "r²SCAN", "program": "dft", "energy_above_hull_meV_per_atom": 44, "magnetic_order": "none"}, "notes_on_the_results": {"notes": ["The valence band comes within 0.02 eV of its top at the zone-boundary point k = (0, 0.5, −0.5) too.", "The remaining notes are on the crystal's structure and ground state.", "The crystal's relaxation moved far from the starting structure."], "on_the_method": {"known_error": "We have no test on bands as narrow as its holes', whose masses depend strongly on the functional, and whose real carriers often hop as small polarons."}}, "run_times": {"this_property": ["r²SCAN single point with band energies, 5 runs (12 atoms, 60 k-points): from 8 s (bands at 320 k-points) to 14 s (bands at 281 k-points) on 16 vCPUs (Intel Xeon), summing to 56 s.", "r²SCAN single point with band energies (12 atoms, 60 k-points, bands at 1 k-point): 12 s on 4 vCPUs (Intel Xeon).", "BoltzTraP2, band interpolation and Boltzmann transport (12 atoms, 3 bands, 645 irreducible k-points): 13 s on 4 vCPUs (AMD EPYC).", "Together these used 17 vCPU-minutes."]}}